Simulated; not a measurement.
{"material": "MgLa on 6H-SiC(0001)", "family": "contacts to silicon carbide", "design": {"semiconductor": "6H-SiC", "face": "(0001)", "contact": "MgLa"}, "name": "MgLa on 6H-SiC(0001)", "semiconductor": "6H-SiC", "semiconductor_face": "(0001)", "contact": "MgLa", "contact_structure": "relaxed from COD 1523871", "contact_space_group": "Pm-3m", "spin": "none, so any magnetic order is left out", "terminating_element": null, "segregated_element": null, "method": "Periodic cells of alternating semiconductor and contact, each with two interfaces and its own orientation of the contact, which takes the strain. The learned potential PET-MAD chose each cell's endings and arrangement. Our DFT code then relaxed all but the semiconductor's middle in r²SCAN (PAW, 480 eV). A barrier joins r²SCAN's Fermi level to the bulk's HSE06 band edges through the electrostatic potential in that middle, with spin–orbit coupling in the valence edge. It is the named face's, and the interface energy is the mean of that face's and the opposite one's. The interface energy is against the bulk semiconductor and the strained contact, whose strain energy is the learned potential's, at the chemical potentials given, which are in the middle of any range that is left free, and against the pure element for any added atoms. That with no reservoir has each cell at the potentials that favour it least, of those that the two crystals allow. A relaxation has settled once its forces are under 0.12 eV/Å and the next step promises under 0.03 eV, or once they are under 0.35 eV/Å and two steps have gained under 0.03 eV.", "check_against_measurements": {"summary": "This method failed its comparison with measurements on such contacts. Against 8 published barriers of cleanly laid or reacted contacts on bare 6H-SiC, it was 0.39 eV off (root mean square), and 0.18 eV too high on average. Seven more, on oxygen-covered 3C-SiC, were 0.71 eV too low. Over all 15, the difference between two contacts was 0.51 eV off, which is worse than the 0.41 eV of predicting none, and had the right sign in only 12 of 23 pairs that differ by 0.2 eV or more. Most compounds, and interface energies, are unchecked. The calculated gaps are 0.11 to 0.14 eV under the measured ones in Hara's thesis (Kyoto University). So these values are this method's, and aren't known to be a real contact's.", "properties": {}}, "notes": ["on this polar face the barrier is rough, as the potential's slope in the semiconductor's middle is followed in a straight line to the face", "every interface is clean and at 0 K; the search lets the outer 3 to 4 Å of each crystal mix, which for a reactive metal can take up most or all of the contact, as that may be only 11 Å thick", "the search is short and can miss the lowest arrangement, and the barriers have no image lowering or band bending", "the k-mesh is shifted to leave out the zone's centre, so states at a band's very edge aren't sampled; a negative barrier means that the Fermi level lies in the band, and its size is rough", "VASP supplied the band edges' small steps from the k-mesh to the true extrema, and the spin–orbit shift", "the search could add or remove outer atoms, so the element that meets the contact needn't be the one that usually ends this face"], "caution": "Some of these results are doubtful; see the notes after them.", "electron_barrier_eV": 1.17, "hole_barrier_eV": 1.74, "hse06_band_gap_eV": 2.91, "interface_energy_J_per_m2": 0.96, "interface_energy_with_no_reservoir_J_per_m2": 1.05, "values_are": "means over the cells", "cells_without_a_result": 0, "barrier_standard_error_eV": 0.16, "barrier_standard_error_is": "from the 0.27 eV by which such a contact's cells usually scatter", "chemical_potentials_against_the_elements_eV": {"Si": -0.36, "C": -0.36, "Mg": -0.13, "La": -0.13}, "cells": [{"contact_face": "(110)", "contact_strains_percent": [3.1, -5.3], "area_angstrom2": 65.6, "formula": "C73La16Mg13Si74", "electron_barrier_eV": 1.04, "hole_barrier_eV": 1.87, "interface_energy_J_per_m2": 0.93, "rough_electron_barrier_at_the_opposite_face_eV": 1.6, "k_mesh": [6, 2, 1], "largest_force_eV_per_angstrom": 0.059, "relaxation_settled": true, "thickest_mixed_layer_angstrom": 2.1, "contact_atoms": 29, "contact_atoms_over_3.6_angstrom_from_the_semiconductors": 13, "structure_from_the_learned_potential": {"lattice_angstrom": [[0.0, 5.329, 0.0], [-12.307, 0.0, 0.0], [-4.191, -0.498, 36.852]], "species": ["Mg", "Mg", "Mg", "La", "La", "La", "Si", "La", "La", "La", "La", "Mg", "Mg", "C", "C", "C", "C", "C", "C", "C", "C", "Si", "Si", "Si", "Si", "Si", "Si", "Si", "Si", "C", "C", "C", "C", "C", "C", "C", "C", "Si", "Si", "Si", "Si", "Si", "Si", "Si", "Si", "C", "C", "C", "C", "C", "C", "C", "C", "Si", "Si", "Si", "Si", "Si", "Si", "Si", "Si", "C", "C", "C", "C", "C", "C", "C", "C", "Si", "Si", "Si", "Si", "Si", "Si", "Si", "Si", "C", "C", "C", "C", "C", "C", "C", "C", "Si", "Si", "Si", "Si", "Si", "Si", "Si", "Si", "C", "C", "C", "C", "C", "C", "C", "C", "Si", "Si", "Si", "Si", "Si", "Si", "Si", "Si", "C", "C", "C", "C", "C", "C", "C", "C", "Si", "Si", "Si", "Si", "Si", "Si", "Si", "Si", "C", "C", "C", "C", "C", "C", "C", "C", "Si", "Si", "Si", "Si", "Si", "Si", "Si", "Si", "C", "C", "C", "C", "C", "C", "C", "C", "Si", "Si", "Si", "Si", "Si", "Si", "Si", "Si", "C", "Si", "Mg", "Mg", "La", "La", "La", "La", "La", "Mg", "Mg", "La", "Mg", "Mg", "Mg", "Mg", "La", "La", "La"], "cartesian_positions_angstrom": [[-3.02, 0.514, -16.163], [-11.124, 0.395, -15.761], [-7.266, 0.383, -15.742], [-0.899, 3.094, -15.545], [-5.186, 3.069, -15.455], [-9.199, 3.054, -15.228], [-3.037, 4.682, -13.937], [-9.209, -0.017, -12.719], [-0.424, 5.229, -12.526], [-5.627, 5.196, -12.5], [-2.96, 2.19, -12.44], [-10.878, 2.647, -11.978], [-7.569, 2.642, -11.963], [-10.786, 0.916, -10.486], [-7.67, 0.915, -10.481], [-9.23, 3.564, -10.451], [-0.006, 3.559, -10.421], [-6.155, 3.562, -10.405], [-4.582, 0.873, -10.368], [-1.567, 0.874, -10.372], [-3.085, 3.486, -10.288], [-10.777, 4.472, -9.812], [-7.685, 4.474, -9.805], [-9.229, 1.78, -9.802], [-0.043, 1.784, -9.783], [-6.108, 1.785, -9.781], [-1.574, 4.409, -9.765], [-4.586, 4.405, -9.747], [-3.081, 1.721, -9.641], [-9.232, 1.781, -7.904], [-10.766, 4.456, -7.903], [-7.698, 4.455, -7.899], [-12.305, 1.776, -7.88], [-6.155, 1.776, -7.877], [-1.533, 4.432, -7.854], [-4.625, 4.434, -7.843], [-3.077, 1.758, -7.783], [-7.694, 2.673, -7.265], [-10.769, 2.674, -7.266], [-9.232, 0.008, -7.259], [0.001, 0.001, -7.248], [-6.16, 0.003, -7.242], [-1.528, 2.661, -7.218], [-4.626, 2.66, -7.213], [-3.077, 5.304, -7.206], [-9.232, 0.005, -5.358], [-10.767, 2.67, -5.361], [-6.159, 5.33, -5.345], [-7.696, 2.669, -5.36], [-3.077, 5.317, -5.323], [-4.622, 2.662, -5.328], [0.002, 0.001, -5.349], [-1.534, 2.661, -5.33], [-10.767, 4.444, -4.727], [0.006, 1.776, -4.723], [-7.696, 4.443, -4.727], [-9.231, 1.781, -4.73], [-4.621, 4.439, -4.715], [-6.16, 1.776, -4.721], [-1.533, 4.438, -4.715], [-3.077, 1.772, -4.716], [-10.768, 4.441, -2.831], [0.0, 1.776, -2.831], [-7.692, 4.441, -2.831], [-9.23, 1.776, -2.831], [-4.615, 4.441, -2.831], [-6.153, 1.776, -2.831], [-1.538, 4.441, -2.831], [-3.077, 1.776, -2.831], [0.0, 3.553, -2.204], [-1.538, 0.888, -2.204], [-9.23, 3.553, -2.204], [-10.768, 0.888, -2.204], [-6.153, 3.553, -2.204], [-7.692, 0.888, -2.204], [-3.077, 3.553, -2.204], [-4.615, 0.888, -2.204], [0.0, 3.553, -0.317], [-1.538, 0.888, -0.317], [-9.23, 3.553, -0.317], [-10.768, 0.888, -0.317], [-6.153, 3.553, -0.317], [-7.692, 0.888, -0.317], [-3.077, 3.553, -0.317], [-4.615, 0.888, -0.317], [-9.23, 0.0, 0.314], [-10.768, 2.664, 0.314], [-6.153, 5.329, 0.314], [-7.692, 2.664, 0.314], [-3.077, 5.329, 0.314], [-4.615, 2.664, 0.314], [0.0, 0.0, 0.314], [-1.538, 2.664, 0.314], [-9.23, 0.0, 2.206], [-10.768, 2.664, 2.206], [-6.153, 5.329, 2.206], [-7.692, 2.664, 2.206], [-3.077, 5.329, 2.206], [-4.615, 2.664, 2.206], [0.0, 0.0, 2.206], [-1.538, 2.664, 2.206], [0.0, 3.553, 2.831], [-1.538, 0.888, 2.831], [-9.23, 3.553, 2.831], [-10.768, 0.888, 2.831], [-6.153, 3.553, 2.831], [-7.692, 0.888, 2.831], [-3.077, 3.553, 2.831], [-4.615, 0.888, 2.831], [0.009, 3.555, 4.724], [-1.535, 0.889, 4.712], [-9.23, 3.551, 4.74], [-10.762, 0.89, 4.726], [-6.164, 3.553, 4.727], [-7.694, 0.884, 4.728], [-3.077, 3.558, 4.713], [-4.621, 0.89, 4.715], [-10.762, 4.45, 5.361], [0.004, 1.775, 5.336], [-7.698, 4.443, 5.372], [-9.224, 1.77, 5.363], [-4.623, 4.442, 5.333], [-6.16, 1.774, 5.349], [-1.532, 4.441, 5.332], [-3.077, 1.778, 5.322], [-3.073, 1.774, 7.198], [-4.624, 4.436, 7.215], [-1.532, 4.437, 7.218], [-12.302, 1.776, 7.225], [-6.161, 1.774, 7.243], [-9.223, 1.772, 7.272], [-10.763, 4.463, 7.272], [-7.7, 4.451, 7.292], [-3.08, 5.326, 7.806], [-4.608, 2.654, 7.828], [-1.541, 2.654, 7.829], [-10.766, 2.674, 7.848], [-0.016, 0.01, 7.868], [-6.141, 5.331, 7.883], [-7.688, 2.669, 7.9], [-9.23, 0.015, 7.957], [-3.085, 5.303, 9.671], [-4.592, 2.624, 9.704], [-10.768, 2.698, 9.714], [-1.546, 2.627, 9.72], [-6.112, 5.33, 9.802], [-7.684, 2.687, 9.804], [-0.059, 0.025, 9.804], [-9.245, 0.048, 9.964], [-1.626, 4.376, 10.341], [-4.547, 4.366, 10.348], [-12.283, 1.839, 10.366], [-6.119, 1.794, 10.404], [-3.076, 1.703, 10.392], [-10.872, 4.428, 10.412], [-7.613, 4.46, 10.5], [-9.255, 1.926, 10.522], [-9.439, 2.366, 12.373], [-11.3, 2.624, 12.711], [-7.264, 2.758, 12.765], [-3.141, 2.967, 12.846], [-0.797, 0.17, 12.88], [-9.395, 5.164, 12.906], [-5.27, 0.217, 12.947], [-9.402, 2.542, 15.351], [-0.937, 2.632, 15.586], [-3.006, 5.28, 15.509], [-7.292, 5.23, 15.643], [-5.147, 2.627, 15.82], [-11.35, 5.257, 15.827], [-7.318, 2.643, 18.515], [-11.384, 2.616, 18.534], [-2.989, 2.626, 18.618], [-9.376, 5.283, 18.314], [-1.109, 5.287, 18.402], [-5.062, 5.298, 18.232]]}, "structure_relaxed_in_r2scan": {"lattice_angstrom": [[0.0, 5.329, 0.0], [-12.307, 0.0, 0.0], [-4.148, -0.275, 36.963]], "species": ["Mg", "Mg", "Mg", "La", "La", "La", "Si", "La", "La", "La", "La", "Mg", "Mg", "C", "C", "C", "C", "C", "C", "C", "C", "Si", "Si", "Si", "Si", "Si", "Si", "Si", "Si", "C", "C", "C", "C", "C", "C", "C", "C", "Si", "Si", "Si", "Si", "Si", "Si", "Si", "Si", "C", "C", "C", "C", "C", "C", "C", "C", "Si", "Si", "Si", "Si", "Si", "Si", "Si", "Si", "C", "C", "C", "C", "C", "C", "C", "C", "Si", "Si", "Si", "Si", "Si", "Si", "Si", "Si", "C", "C", "C", "C", "C", "C", "C", "C", "Si", "Si", "Si", "Si", "Si", "Si", "Si", "Si", "C", "C", "C", "C", "C", "C", "C", "C", "Si", "Si", "Si", "Si", "Si", "Si", "Si", "Si", "C", "C", "C", "C", "C", "C", "C", "C", "Si", "Si", "Si", "Si", "Si", "Si", "Si", "Si", "C", "C", "C", "C", "C", "C", "C", "C", "Si", "Si", "Si", "Si", "Si", "Si", "Si", "Si", "C", "C", "C", "C", "C", "C", "C", "C", "Si", "Si", "Si", "Si", "Si", "Si", "Si", "Si", "C", "Si", "Mg", "Mg", "La", "La", "La", "La", "La", "Mg", "Mg", "La", "Mg", "Mg", "Mg", "Mg", "La", "La", "La"], "cartesian_positions_angstrom": [[-3.007, 0.419, -16.315], [-11.102, 0.252, -15.864], [-7.299, 0.232, -15.948], [-0.894, 3.029, -15.568], [-5.198, 2.998, -15.539], [-9.165, 2.867, -15.27], [-3.061, 4.662, -14.023], [-9.208, 0.005, -12.641], [-0.53, 5.18, -12.438], [-5.604, 5.162, -12.447], [-3.05, 2.176, -12.502], [-10.894, 2.65, -11.966], [-7.539, 2.643, -11.958], [-10.782, 0.922, -10.484], [-7.67, 0.92, -10.481], [-9.227, 3.589, -10.459], [0.011, 3.574, -10.413], [-6.159, 3.574, -10.408], [-4.579, 0.89, -10.38], [-1.569, 0.892, -10.377], [-3.076, 3.507, -10.328], [-10.769, 4.483, -9.793], [-7.684, 4.482, -9.79], [-9.227, 1.8, -9.804], [-0.038, 1.797, -9.78], [-6.107, 1.795, -9.778], [-1.576, 4.417, -9.747], [-4.573, 4.417, -9.745], [-3.076, 1.75, -9.659], [-9.228, 1.792, -7.904], [-10.761, 4.466, -7.888], [-7.695, 4.465, -7.886], [-12.303, 1.786, -7.877], [-6.152, 1.785, -7.875], [-1.531, 4.442, -7.85], [-4.619, 4.442, -7.848], [-3.075, 1.77, -7.799], [-7.69, 2.682, -7.263], [-10.766, 2.682, -7.264], [-9.228, 0.018, -7.253], [0.005, 0.011, -7.244], [-6.154, 0.01, -7.242], [-1.529, 2.668, -7.221], [-4.621, 2.668, -7.219], [-3.075, 5.32, -7.213], [-9.229, 0.012, -5.352], [-10.764, 2.673, -5.358], [-6.155, 5.335, -5.344], [-7.694, 2.674, -5.358], [-3.076, 5.323, -5.326], [-4.619, 2.666, -5.33], [0.004, 0.006, -5.345], [-1.532, 2.666, -5.331], [-10.765, 4.448, -4.726], [0.007, 1.78, -4.721], [-7.693, 4.448, -4.726], [-9.229, 1.785, -4.727], [-4.619, 4.442, -4.715], [-6.159, 1.78, -4.721], [-1.533, 4.442, -4.715], [-3.075, 1.776, -4.717], [-10.768, 4.441, -2.831], [0.0, 1.776, -2.831], [-7.692, 4.441, -2.831], [-9.23, 1.776, -2.831], [-4.615, 4.441, -2.831], [-6.153, 1.776, -2.831], [-1.538, 4.441, -2.831], [-3.077, 1.776, -2.831], [0.0, 3.553, -2.204], [-1.538, 0.888, -2.204], [-9.23, 3.553, -2.204], [-10.768, 0.888, -2.204], [-6.153, 3.553, -2.204], [-7.692, 0.888, -2.204], [-3.077, 3.553, -2.204], [-4.615, 0.888, -2.204], [0.0, 3.553, -0.317], [-1.538, 0.888, -0.317], [-9.23, 3.553, -0.317], [-10.768, 0.888, -0.317], [-6.153, 3.553, -0.317], [-7.692, 0.888, -0.317], [-3.077, 3.553, -0.317], [-4.615, 0.888, -0.317], [-9.23, 0.0, 0.314], [-10.768, 2.664, 0.314], [-6.153, 5.329, 0.314], [-7.692, 2.664, 0.314], [-3.077, 5.329, 0.314], [-4.615, 2.664, 0.314], [0.0, 0.0, 0.314], [-1.538, 2.664, 0.314], [-9.23, 0.0, 2.206], [-10.768, 2.664, 2.206], [-6.153, 5.329, 2.206], [-7.692, 2.664, 2.206], [-3.077, 5.329, 2.206], [-4.615, 2.664, 2.206], [0.0, 0.0, 2.206], [-1.538, 2.664, 2.206], [0.0, 3.553, 2.831], [-1.538, 0.888, 2.831], [-9.23, 3.553, 2.831], [-10.768, 0.888, 2.831], [-6.153, 3.553, 2.831], [-7.692, 0.888, 2.831], [-3.077, 3.553, 2.831], [-4.615, 0.888, 2.831], [0.006, 3.551, 4.725], [-1.538, 0.886, 4.712], [-9.233, 3.55, 4.74], [-10.766, 0.886, 4.723], [-6.166, 3.551, 4.725], [-7.697, 0.884, 4.725], [-3.079, 3.554, 4.712], [-4.622, 0.888, 4.713], [-10.767, 4.448, 5.364], [0.0, 1.77, 5.34], [-7.7, 4.444, 5.371], [-9.23, 1.768, 5.362], [-4.625, 4.438, 5.332], [-6.162, 1.772, 5.346], [-1.536, 4.438, 5.334], [-3.079, 1.775, 5.324], [-3.08, 1.767, 7.196], [-4.628, 4.43, 7.211], [-1.539, 4.43, 7.22], [-12.308, 1.768, 7.227], [-6.167, 1.769, 7.236], [-9.233, 1.769, 7.265], [-10.772, 4.456, 7.277], [-7.704, 4.45, 7.288], [-3.088, 5.319, 7.811], [-4.617, 2.645, 7.828], [-1.548, 2.645, 7.834], [-10.775, 2.668, 7.852], [-0.026, 0.002, 7.882], [-6.142, 5.327, 7.886], [-7.696, 2.666, 7.891], [-9.238, 0.012, 7.958], [-3.096, 5.283, 9.67], [-4.609, 2.601, 9.702], [-10.781, 2.689, 9.718], [-1.552, 2.606, 9.722], [-6.115, 5.318, 9.804], [-7.701, 2.682, 9.781], [-0.064, 0.005, 9.823], [-9.252, 0.046, 9.962], [-1.648, 4.347, 10.37], [-4.556, 4.334, 10.354], [-12.293, 1.822, 10.366], [-6.154, 1.789, 10.406], [-3.088, 1.685, 10.404], [-10.867, 4.423, 10.431], [-7.622, 4.45, 10.49], [-9.261, 1.929, 10.511], [-9.42, 2.381, 12.361], [-11.266, 2.641, 12.752], [-7.217, 2.789, 12.751], [-3.088, 3.012, 12.786], [-0.766, 0.174, 12.844], [-9.352, 5.174, 12.903], [-5.194, 0.282, 12.871], [-9.365, 2.516, 15.238], [-0.921, 2.628, 15.568], [-3.003, 5.26, 15.447], [-7.19, 5.194, 15.608], [-5.096, 2.576, 15.815], [-11.325, 5.249, 15.801], [-7.21, 2.676, 18.576], [-11.388, 2.662, 18.545], [-2.948, 2.666, 18.699], [-9.304, 5.311, 18.214], [-1.129, 5.323, 18.327], [-4.949, 5.327, 18.211]]}}, {"contact_face": "(100)", "contact_strains_percent": [-1.6, -5.3], "area_angstrom2": 73.8, "formula": "C81La20Mg15Si82", "electron_barrier_eV": 1.06, "hole_barrier_eV": 1.85, "interface_energy_J_per_m2": 1.05, "rough_electron_barrier_at_the_opposite_face_eV": 1.54, "k_mesh": [6, 2, 1], "largest_force_eV_per_angstrom": 0.086, "relaxation_settled": true, "thickest_mixed_layer_angstrom": 0.0, "contact_atoms": 35, "contact_atoms_over_3.6_angstrom_from_the_semiconductors": 24, "structure_from_the_learned_potential": {"lattice_angstrom": [[0.0, 5.329, 0.0], [-13.845, -2.664, 0.0], [1.316, -2.229, 38.362]], "species": ["Mg", "Mg", "Mg", "Mg", "Mg", "La", "La", "La", "La", "La", "C", "C", "C", "C", "C", "C", "C", "C", "C", "Si", "Si", "Si", "Si", "Si", "Si", "Si", "Si", "Si", "C", "C", "C", "C", "C", "C", "C", "C", "C", "Si", "Si", "Si", "Si", "Si", "Si", "Si", "Si", "Si", "C", "C", "C", "C", "C", "C", "C", "C", "C", "Si", "Si", "Si", "Si", "Si", "Si", "Si", "Si", "Si", "C", "C", "C", "C", "C", "C", "C", "C", "C", "Si", "Si", "Si", "Si", "Si", "Si", "Si", "Si", "Si", "C", "C", "C", "C", "C", "C", "C", "C", "C", "Si", "Si", "Si", "Si", "Si", "Si", "Si", "Si", "Si", "C", "C", "C", "C", "C", "C", "C", "C", "C", "Si", "Si", "Si", "Si", "Si", "Si", "Si", "Si", "Si", "C", "C", "C", "C", "C", "C", "C", "C", "C", "Si", "Si", "Si", "Si", "Si", "Si", "Si", "Si", "Si", "C", "C", "C", "C", "C", "C", "C", "C", "C", "Si", "Si", "Si", "Si", "Si", "Si", "Si", "Si", "Si", "C", "C", "C", "C", "C", "C", "C", "C", "C", "Si", "Si", "Si", "Si", "Si", "Si", "Si", "Si", "Si", "Si", "La", "La", "La", "La", "La", "Mg", "Mg", "Mg", "Mg", "Mg", "La", "La", "La", "La", "La", "Mg", "Mg", "Mg", "Mg", "Mg", "La", "La", "La", "La", "La"], "cartesian_positions_angstrom": [[-12.312, 2.482, -14.764], [-6.846, 2.467, -14.755], [-3.94, -0.217, -14.755], [-9.492, -0.268, -14.756], [-1.284, 2.397, -14.759], [-9.589, 2.357, -12.487], [-1.186, 5.02, -12.485], [-4.118, 2.486, -12.406], [-6.647, -0.173, -12.398], [-12.306, -0.13, -12.349], [-0.005, 3.566, -10.436], [-10.765, 0.903, -10.434], [-4.643, 0.913, -10.437], [-6.129, 3.577, -10.437], [-12.308, -1.756, -10.435], [-3.038, 3.552, -10.4], [-7.731, 0.886, -10.398], [-9.213, 3.523, -10.346], [-1.558, 0.858, -10.346], [-4.587, -0.855, -9.821], [-6.182, 1.81, -9.818], [-12.308, 1.812, -9.814], [-10.736, -0.885, -9.797], [-0.034, 1.78, -9.797], [-3.06, 1.753, -9.749], [-7.711, -0.912, -9.748], [-9.229, 1.735, -9.696], [-1.54, 4.399, -9.696], [-12.308, 1.779, -7.891], [-4.612, -0.884, -7.893], [-6.159, 1.781, -7.892], [-10.772, -0.886, -7.881], [-13.845, -0.887, -7.881], [-3.087, 1.775, -7.857], [-7.684, -0.89, -7.856], [-9.237, 1.767, -7.824], [-1.534, 4.432, -7.824], [-12.308, 0.005, -7.259], [-4.626, 2.672, -7.256], [-6.145, 0.007, -7.256], [-10.78, 2.668, -7.242], [-13.835, -2.662, -7.242], [-7.686, 2.66, -7.234], [-3.085, -0.004, -7.234], [-9.234, -0.014, -7.227], [-1.538, 2.651, -7.228], [-12.308, 0.002, -5.353], [-9.232, -0.005, -5.337], [-10.773, 2.665, -5.344], [-6.153, 0.002, -5.352], [-7.69, 2.663, -5.34], [-3.081, -0.001, -5.34], [-4.618, 2.667, -5.352], [0.002, 0.001, -5.344], [-1.539, 2.659, -5.337], [0.002, 1.776, -4.723], [-10.773, -0.889, -4.723], [-12.308, 1.775, -4.724], [-7.689, -0.888, -4.723], [-9.232, 1.776, -4.724], [-4.618, 4.44, -4.724], [-6.152, 1.776, -4.724], [-1.538, 4.44, -4.724], [-3.081, 1.776, -4.723], [0.0, 1.776, -2.831], [-10.768, -0.888, -2.831], [-12.307, 1.776, -2.831], [-7.692, -0.888, -2.831], [-9.23, 1.776, -2.831], [-4.615, 4.441, -2.831], [-6.153, 1.776, -2.831], [-1.538, 4.441, -2.831], [-3.077, 1.776, -2.831], [-1.538, 0.888, -2.204], [-12.307, -1.776, -2.204], [0.0, 3.553, -2.204], [-9.23, -1.776, -2.204], [-10.768, 0.888, -2.204], [-6.153, 3.553, -2.204], [-7.692, 0.888, -2.204], [-3.077, 3.553, -2.204], [-4.615, 0.888, -2.204], [-1.538, 0.888, -0.317], [-12.307, -1.776, -0.317], [0.0, 3.553, -0.317], [-9.23, -1.776, -0.317], [-10.768, 0.888, -0.317], [-6.153, 3.553, -0.317], [-7.692, 0.888, -0.317], [-3.077, 3.553, -0.317], [-4.615, 0.888, -0.317], [-12.307, 0.0, 0.314], [-9.23, 0.0, 0.314], [-10.768, 2.664, 0.314], [-6.153, 0.0, 0.314], [-7.692, 2.664, 0.314], [-3.077, 0.0, 0.314], [-4.615, 2.664, 0.314], [0.0, 0.0, 0.314], [-1.538, 2.664, 0.314], [-12.307, 0.0, 2.206], [-9.23, 0.0, 2.206], [-10.768, 2.664, 2.206], [-6.153, 0.0, 2.206], [-7.692, 2.664, 2.206], [-3.077, 0.0, 2.206], [-4.615, 2.664, 2.206], [0.0, 0.0, 2.206], [-1.538, 2.664, 2.206], [-1.538, 0.888, 2.831], [-12.307, -1.776, 2.831], [0.0, 3.553, 2.831], [-9.23, -1.776, 2.831], [-10.768, 0.888, 2.831], [-6.153, 3.553, 2.831], [-7.692, 0.888, 2.831], [-3.077, 3.553, 2.831], [-4.615, 0.888, 2.831], [-1.541, 0.892, 4.726], [-12.303, -1.772, 4.727], [0.0, 3.563, 4.719], [-9.234, -1.78, 4.728], [-10.765, 0.882, 4.722], [-6.152, 3.556, 4.725], [-7.693, 0.892, 4.725], [-3.08, 3.546, 4.721], [-4.612, 0.884, 4.727], [0.001, 1.789, 5.331], [-10.763, -0.89, 5.361], [-12.294, 1.776, 5.334], [-7.696, -0.885, 5.344], [-9.236, 1.772, 5.355], [-4.61, 4.437, 5.355], [-6.149, 1.779, 5.344], [-1.551, 4.44, 5.333], [-3.082, 1.774, 5.359], [-13.845, -0.87, 7.22], [-1.555, 4.438, 7.222], [-6.15, 1.78, 7.23], [-7.695, -0.884, 7.23], [-12.287, 1.774, 7.226], [-4.599, 4.436, 7.259], [-9.246, 1.772, 7.259], [-3.085, 1.775, 7.272], [-10.761, -0.887, 7.277], [-13.844, 2.662, 7.76], [-7.696, 2.663, 7.836], [-6.149, -0.001, 7.838], [-1.546, 2.668, 7.858], [-12.302, 0.005, 7.864], [-3.073, 0.004, 7.902], [-4.63, 2.665, 7.904], [-9.215, 0.001, 7.905], [-10.77, 2.672, 7.907], [-13.846, 2.646, 9.6], [-7.713, 2.651, 9.702], [-6.135, -0.014, 9.705], [-1.542, 2.66, 9.786], [-12.316, 0.002, 9.799], [-4.655, 2.666, 9.837], [-9.198, 0.001, 9.838], [-3.044, 0.017, 9.86], [-10.8, 2.689, 9.87], [-0.007, 1.706, 10.279], [-1.463, 4.447, 10.358], [-12.379, 1.794, 10.366], [-7.612, -0.951, 10.391], [-6.238, 1.717, 10.39], [-9.212, 1.806, 10.442], [-4.627, -0.855, 10.444], [-3.099, 1.83, 10.501], [-10.755, -0.825, 10.514], [-13.815, -2.377, 12.29], [-5.325, 2.892, 12.982], [-8.447, 0.253, 12.996], [-2.875, 0.065, 13.03], [-10.869, 2.713, 13.033], [-13.681, 0.254, 13.169], [-13.801, -2.411, 15.233], [-5.596, 0.227, 15.248], [-8.138, 2.894, 15.267], [-2.587, 2.799, 15.293], [-11.045, 0.132, 15.344], [-13.762, 0.227, 17.407], [-10.993, 2.837, 17.4], [-5.401, 2.888, 17.358], [-2.748, 0.17, 17.376], [-8.268, 0.219, 17.364], [-13.798, -2.449, 19.492], [-11.003, 0.193, 19.454], [-5.519, 0.226, 19.448], [-2.652, 2.846, 19.457], [-8.182, 2.873, 19.443], [-13.744, 0.2, 21.538], [-10.986, 2.882, 21.553], [-5.419, 2.89, 21.541], [-2.738, 0.198, 21.536], [-8.258, 0.2, 21.522]]}, "structure_relaxed_in_r2scan": {"lattice_angstrom": [[0.0, 5.329, 0.0], [-13.845, -2.664, 0.0], [1.307, -2.248, 38.401]], "species": ["Mg", "Mg", "Mg", "Mg", "Mg", "La", "La", "La", "La", "La", "C", "C", "C", "C", "C", "C", "C", "C", "C", "Si", "Si", "Si", "Si", "Si", "Si", "Si", "Si", "Si", "C", "C", "C", "C", "C", "C", "C", "C", "C", "Si", "Si", "Si", "Si", "Si", "Si", "Si", "Si", "Si", "C", "C", "C", "C", "C", "C", "C", "C", "C", "Si", "Si", "Si", "Si", "Si", "Si", "Si", "Si", "Si", "C", "C", "C", "C", "C", "C", "C", "C", "C", "Si", "Si", "Si", "Si", "Si", "Si", "Si", "Si", "Si", "C", "C", "C", "C", "C", "C", "C", "C", "C", "Si", "Si", "Si", "Si", "Si", "Si", "Si", "Si", "Si", "C", "C", "C", "C", "C", "C", "C", "C", "C", "Si", "Si", "Si", "Si", "Si", "Si", "Si", "Si", "Si", "C", "C", "C", "C", "C", "C", "C", "C", "C", "Si", "Si", "Si", "Si", "Si", "Si", "Si", "Si", "Si", "C", "C", "C", "C", "C", "C", "C", "C", "C", "Si", "Si", "Si", "Si", "Si", "Si", "Si", "Si", "Si", "C", "C", "C", "C", "C", "C", "C", "C", "C", "Si", "Si", "Si", "Si", "Si", "Si", "Si", "Si", "Si", "Si", "La", "La", "La", "La", "La", "Mg", "Mg", "Mg", "Mg", "Mg", "La", "La", "La", "La", "La", "Mg", "Mg", "Mg", "Mg", "Mg", "La", "La", "La", "La", "La"], "cartesian_positions_angstrom": [[-12.306, 2.469, -14.83], [-6.819, 2.482, -14.82], [-3.963, -0.215, -14.825], [-9.502, -0.265, -14.804], [-1.264, 2.411, -14.807], [-9.613, 2.336, -12.46], [-1.166, 4.999, -12.462], [-4.13, 2.48, -12.348], [-6.632, -0.176, -12.349], [-12.312, -0.139, -12.293], [-0.01, 3.566, -10.444], [-10.761, 0.902, -10.444], [-4.645, 0.901, -10.441], [-6.124, 3.566, -10.442], [-12.308, -1.77, -10.441], [-3.039, 3.552, -10.402], [-7.731, 0.888, -10.403], [-9.205, 3.523, -10.359], [-1.565, 0.858, -10.358], [-4.589, -0.862, -9.799], [-6.181, 1.803, -9.799], [-12.308, 1.805, -9.805], [-10.728, -0.89, -9.792], [-0.043, 1.774, -9.791], [-3.056, 1.747, -9.74], [-7.714, -0.918, -9.743], [-9.223, 1.737, -9.691], [-1.546, 4.402, -9.691], [-12.307, 1.779, -7.89], [-4.61, -0.884, -7.882], [-6.161, 1.782, -7.883], [-10.772, -0.887, -7.882], [-13.844, -0.888, -7.882], [-3.086, 1.775, -7.857], [-7.682, -0.889, -7.858], [-9.237, 1.769, -7.829], [-1.534, 4.434, -7.829], [-12.308, 0.005, -7.256], [-4.624, 2.67, -7.248], [-6.145, 0.006, -7.249], [-10.78, 2.668, -7.242], [-13.835, -2.662, -7.242], [-7.687, 2.662, -7.231], [-3.084, -0.002, -7.231], [-9.233, -0.011, -7.23], [-1.536, 2.654, -7.23], [-12.307, 0.002, -5.351], [-9.232, -0.003, -5.339], [-10.774, 2.666, -5.345], [-6.152, 0.003, -5.347], [-7.691, 2.663, -5.338], [-3.077, -0.001, -5.338], [-4.618, 2.668, -5.346], [0.004, 0.003, -5.345], [-1.538, 2.66, -5.338], [0.003, 1.777, -4.721], [-10.772, -0.889, -4.721], [-12.308, 1.776, -4.722], [-7.69, -0.888, -4.721], [-9.234, 1.778, -4.722], [-4.618, 4.442, -4.721], [-6.151, 1.776, -4.721], [-1.535, 4.442, -4.722], [-3.08, 1.777, -4.721], [0.0, 1.776, -2.831], [-10.768, -0.888, -2.831], [-12.307, 1.776, -2.831], [-7.692, -0.888, -2.831], [-9.23, 1.776, -2.831], [-4.615, 4.441, -2.831], [-6.153, 1.776, -2.831], [-1.538, 4.441, -2.831], [-3.077, 1.776, -2.831], [-1.538, 0.888, -2.204], [-12.307, -1.776, -2.204], [0.0, 3.553, -2.204], [-9.23, -1.776, -2.204], [-10.768, 0.888, -2.204], [-6.153, 3.553, -2.204], [-7.692, 0.888, -2.204], [-3.077, 3.553, -2.204], [-4.615, 0.888, -2.204], [-1.538, 0.888, -0.317], [-12.307, -1.776, -0.317], [0.0, 3.553, -0.317], [-9.23, -1.776, -0.317], [-10.768, 0.888, -0.317], [-6.153, 3.553, -0.317], [-7.692, 0.888, -0.317], [-3.077, 3.553, -0.317], [-4.615, 0.888, -0.317], [-12.307, 0.0, 0.314], [-9.23, 0.0, 0.314], [-10.768, 2.664, 0.314], [-6.153, 0.0, 0.314], [-7.692, 2.664, 0.314], [-3.077, 0.0, 0.314], [-4.615, 2.664, 0.314], [0.0, 0.0, 0.314], [-1.538, 2.664, 0.314], [-12.307, 0.0, 2.206], [-9.23, 0.0, 2.206], [-10.768, 2.664, 2.206], [-6.153, 0.0, 2.206], [-7.692, 2.664, 2.206], [-3.077, 0.0, 2.206], [-4.615, 2.664, 2.206], [0.0, 0.0, 2.206], [-1.538, 2.664, 2.206], [-1.538, 0.888, 2.831], [-12.307, -1.776, 2.831], [0.0, 3.553, 2.831], [-9.23, -1.776, 2.831], [-10.768, 0.888, 2.831], [-6.153, 3.553, 2.831], [-7.692, 0.888, 2.831], [-3.077, 3.553, 2.831], [-4.615, 0.888, 2.831], [-1.544, 0.893, 4.726], [-12.303, -1.77, 4.726], [-0.0, 3.56, 4.718], [-9.232, -1.777, 4.725], [-10.766, 0.885, 4.718], [-6.152, 3.558, 4.723], [-7.694, 0.894, 4.723], [-3.08, 3.55, 4.719], [-4.613, 0.887, 4.724], [-0.001, 1.787, 5.334], [-10.761, -0.886, 5.359], [-12.295, 1.777, 5.335], [-7.696, -0.882, 5.344], [-9.237, 1.775, 5.354], [-4.609, 4.44, 5.354], [-6.15, 1.782, 5.344], [-1.55, 4.441, 5.336], [-3.085, 1.779, 5.359], [-13.846, -0.87, 7.219], [-1.552, 4.442, 7.223], [-6.151, 1.781, 7.224], [-7.695, -0.883, 7.224], [-12.292, 1.778, 7.223], [-4.597, 4.438, 7.253], [-9.248, 1.774, 7.252], [-3.091, 1.782, 7.271], [-10.757, -0.882, 7.271], [-13.844, 2.665, 7.775], [-7.698, 2.662, 7.834], [-6.147, -0.003, 7.836], [-1.547, 2.67, 7.866], [-12.302, 0.008, 7.864], [-3.07, 0.012, 7.902], [-4.639, 2.67, 7.914], [-9.208, 0.005, 7.912], [-10.773, 2.677, 7.905], [-13.841, 2.66, 9.611], [-7.72, 2.633, 9.688], [-6.126, -0.029, 9.693], [-1.54, 2.673, 9.786], [-12.312, 0.01, 9.783], [-4.664, 2.67, 9.842], [-9.186, 0.004, 9.842], [-3.036, 0.029, 9.846], [-10.804, 2.694, 9.853], [-0.004, 1.728, 10.304], [-1.465, 4.456, 10.37], [-12.372, 1.792, 10.374], [-7.587, -0.987, 10.4], [-6.262, 1.683, 10.405], [-9.227, 1.818, 10.447], [-4.613, -0.839, 10.45], [-3.108, 1.84, 10.513], [-10.749, -0.819, 10.509], [-13.849, -2.376, 12.27], [-5.308, 2.892, 12.851], [-8.461, 0.247, 12.86], [-2.857, 0.071, 13.017], [-10.914, 2.75, 13.007], [-13.61, 0.194, 13.218], [-13.83, -2.44, 15.249], [-5.587, 0.214, 15.294], [-8.162, 2.861, 15.316], [-2.612, 2.77, 15.293], [-10.966, 0.128, 15.357], [-13.761, 0.208, 17.421], [-11.021, 2.831, 17.403], [-5.413, 2.881, 17.388], [-2.717, 0.153, 17.396], [-8.238, 0.181, 17.415], [-13.793, -2.466, 19.479], [-10.992, 0.189, 19.463], [-5.483, 0.23, 19.449], [-2.679, 2.832, 19.472], [-8.209, 2.837, 19.44], [-13.755, 0.187, 21.504], [-10.997, 2.867, 21.527], [-5.458, 2.894, 21.517], [-2.717, 0.19, 21.522], [-8.239, 0.168, 21.492]]}}, {"contact_face": "(111)", "contact_strains_percent": [-5.3, -5.3], "area_angstrom2": 24.6, "formula": "C25La6Mg7Si25", "electron_barrier_eV": 1.41, "hole_barrier_eV": 1.5, "interface_energy_J_per_m2": 0.91, "rough_electron_barrier_at_the_opposite_face_eV": 1.11, "k_mesh": [6, 6, 1], "largest_force_eV_per_angstrom": 0.088, "relaxation_settled": true, "thickest_mixed_layer_angstrom": 0.0, "contact_atoms": 13, "contact_atoms_over_3.6_angstrom_from_the_semiconductors": 7, "structure_from_the_learned_potential": {"lattice_angstrom": [[0.0, 5.329, 0.0], [-4.615, -2.664, 0.0], [-1.588, -0.205, 35.486]], "species": ["Mg", "La", "Mg", "Mg", "C", "C", "C", "Si", "Si", "Si", "C", "C", "C", "Si", "Si", "Si", "C", "C", "C", "Si", "Si", "Si", "C", "C", "C", "Si", "Si", "Si", "C", "C", "C", "Si", "Si", "Si", "C", "C", "C", "Si", "Si", "Si", "C", "C", "C", "Si", "Si", "Si", "C", "C", "Si", "C", "Si", "Si", "C", "Si", "La", "Mg", "La", "Mg", "La", "Mg", "La", "Mg", "La"], "cartesian_positions_angstrom": [[-3.086, -0.01, -14.659], [-1.539, 2.661, -12.967], [-4.615, 2.663, -11.953], [-3.078, 0.001, -11.821], [-4.612, 0.892, -10.422], [-1.538, 0.882, -10.422], [-3.083, -1.775, -10.421], [-0.029, 1.785, -9.752], [-1.533, 4.412, -9.752], [-3.057, 1.796, -9.752], [-4.62, -0.888, -7.873], [-1.539, 4.436, -7.872], [-3.074, 1.779, -7.872], [-3.078, -0.001, -7.239], [-4.616, -2.665, -7.236], [-1.539, 2.664, -7.226], [-3.078, -0.001, -5.348], [-0.001, 0.0, -5.347], [-1.54, 2.664, -5.341], [-0.0, 1.776, -4.717], [-1.539, 4.441, -4.717], [-3.078, 1.775, -4.717], [0.0, 1.776, -2.831], [-1.538, 4.441, -2.831], [-3.077, 1.776, -2.831], [-1.538, 0.888, -2.204], [-3.077, -1.776, -2.204], [0.0, 3.553, -2.204], [-1.538, 0.888, -0.317], [-3.077, -1.776, -0.317], [0.0, 3.553, -0.317], [-3.077, 0.0, 0.314], [0.0, 0.0, 0.314], [-1.538, 2.664, 0.314], [-3.077, 0.0, 2.206], [0.0, 0.0, 2.206], [-1.538, 2.664, 2.206], [-1.538, 0.888, 2.831], [-3.077, -1.776, 2.831], [0.0, 3.553, 2.831], [-1.535, 0.899, 4.727], [-3.084, -1.774, 4.725], [0.003, 3.541, 4.718], [-0.001, 1.775, 5.383], [-1.531, 4.442, 5.313], [-3.087, 1.778, 5.341], [-1.513, 4.439, 7.16], [-3.105, 1.772, 7.227], [-1.598, 2.687, 7.825], [-4.609, -0.909, 7.347], [-3.002, -0.008, 7.825], [-4.632, 2.602, 7.973], [-0.213, 5.122, 9.827], [-2.018, -0.182, 10.052], [-0.188, 2.421, 10.384], [-3.22, 2.432, 11.337], [-1.614, -0.214, 12.955], [-0.055, 2.448, 14.055], [-3.142, 2.449, 15.208], [-1.608, -0.216, 16.382], [-0.066, 2.448, 17.498], [-3.139, 2.446, 18.879], [-1.6, -0.216, 19.942]]}, "structure_relaxed_in_r2scan": {"lattice_angstrom": [[0.0, 5.329, 0.0], [-4.615, -2.664, 0.0], [-1.6, -0.205, 35.513]], "species": ["Mg", "La", "Mg", "Mg", "C", "C", "C", "Si", "Si", "Si", "C", "C", "C", "Si", "Si", "Si", "C", "C", "C", "Si", "Si", "Si", "C", "C", "C", "Si", "Si", "Si", "C", "C", "C", "Si", "Si", "Si", "C", "C", "C", "Si", "Si", "Si", "C", "C", "C", "Si", "Si", "Si", "C", "C", "Si", "C", "Si", "Si", "C", "Si", "La", "Mg", "La", "Mg", "La", "Mg", "La", "Mg", "La"], "cartesian_positions_angstrom": [[-3.091, -0.024, -14.669], [-1.537, 2.661, -12.939], [-4.616, 2.66, -11.979], [-3.074, 0.001, -11.842], [-4.611, 0.89, -10.416], [-1.54, 0.884, -10.416], [-3.081, -1.773, -10.417], [-0.027, 1.784, -9.758], [-1.532, 4.415, -9.758], [-3.058, 1.796, -9.758], [-4.618, -0.887, -7.868], [-1.539, 4.439, -7.868], [-3.076, 1.779, -7.868], [-3.077, 0.001, -7.241], [-4.616, -2.664, -7.239], [-1.539, 2.665, -7.232], [-3.077, 0.0, -5.345], [-0.0, 0.0, -5.344], [-1.539, 2.664, -5.34], [0.0, 1.776, -4.718], [-1.538, 4.441, -4.718], [-3.078, 1.776, -4.718], [0.0, 1.776, -2.831], [-1.538, 4.441, -2.831], [-3.077, 1.776, -2.831], [-1.538, 0.888, -2.204], [-3.077, -1.776, -2.204], [0.0, 3.553, -2.204], [-1.538, 0.888, -0.317], [-3.077, -1.776, -0.317], [0.0, 3.553, -0.317], [-3.077, 0.0, 0.314], [0.0, 0.0, 0.314], [-1.538, 2.664, 0.314], [-3.077, 0.0, 2.206], [0.0, 0.0, 2.206], [-1.538, 2.664, 2.206], [-1.538, 0.888, 2.831], [-3.077, -1.776, 2.831], [0.0, 3.553, 2.831], [-1.533, 0.895, 4.72], [-3.078, -1.776, 4.719], [0.006, 3.54, 4.71], [0.004, 1.774, 5.381], [-1.526, 4.439, 5.318], [-3.082, 1.775, 5.343], [-1.506, 4.434, 7.163], [-3.093, 1.762, 7.223], [-1.596, 2.682, 7.845], [-4.6, -0.908, 7.325], [-3.0, -0.01, 7.831], [-4.616, 2.603, 7.952], [-0.19, 5.11, 9.802], [-1.991, -0.219, 10.077], [-0.194, 2.435, 10.416], [-3.212, 2.45, 11.336], [-1.694, -0.195, 13.013], [-0.099, 2.47, 14.045], [-3.151, 2.454, 15.229], [-1.617, -0.207, 16.438], [-0.071, 2.462, 17.424], [-3.15, 2.452, 18.829], [-1.617, -0.225, 19.93]]}}], "notes_on_the_results": {"notes": ["in 1 of its 3 cells the two crystals have mixed, so the interface isn't abrupt: the barrier there is that of the mixed layer found, and not of the contact's own crystal and face, and the interface energy includes the heat of that reaction, as far as this thin cell and short search let it go", "the search could add or remove atoms at the chemical potentials given, as if from a reservoir, and the interface energy includes what that gained; had the two crystals been their only source, with pure elements left over, the same cells would give 1.05 J/m², or less if those elements reacted in turn"]}, "run_times": ["structure search with the learned potential PET-MAD, 3 runs (63 to 198 atoms): 413 to 890 s each on 16 vCPUs (AMD EPYC, Intel Xeon).", "r²SCAN relaxation in our DFT code, 3 runs (63 to 198 atoms): 64 to 324 s each on 16 vCPUs (Intel Xeon).", "r²SCAN single point in our DFT code (176 atoms): 406 s on 16 vCPUs (Intel Xeon).", "r²SCAN single point in our DFT code, 2 runs (63 to 198 atoms): 49 to 171 s each on 16 vCPUs (Intel Xeon)."]}